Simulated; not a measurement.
{"formula": "NdMnSi2", "space_group": "Cmcm", "property": "magnetic moments under pressure", "method": {"name": "r²SCAN, from cells of slightly less and more volume with the shape and atoms relaxed, at 0 K", "program": "our DFT code", "known_error": "In our tests of r²SCAN on three strongly magnetic metals, the net moment's fall with pressure was within 12% of the measured one in two of them, but three times too small in YFe₂, and in 29 crystals whose d ln m/d ln V was 1 or more, another meta-GGA found no magnetic order in half, and typically differed by a factor of two in the rest; none of those tests used our PAW files with 4f in the core."}, "notes": ["The remaining notes are on the crystal's structure and ground state.", "Nd is calculated as trivalent, with its 4f electrons held in the core, so their moment and levels are left out. Its PAW file is pslibrary's, regenerated with an added f projector that was set by agreement with VASP.", "r²SCAN can give a metal moments that are too large, or that the real one lacks, and can choose the wrong order."], "caution": "The crystal's structure or ground state is in some doubt; see the notes after the results.", "values": {"log_moment_slope_with_log_volume": 1.33, "hydrostatic_bulk_modulus_GPa": 83.3}, "structure": {"cell": {"a": 4.156, "b": 17.523, "c": 4.071}, "sites": [["Nd", "4c", 0, 0.1001, 0.25], ["Mn", "4c", 0, 0.7505, 0.25], ["Si", "4c", 0, 0.3274, 0.25], ["Si", "4c", 0, 0.4654, 0.25]], "relaxed_in": "r²SCAN", "starting_structure": "a calculated one from the Materials Project"}, "ground_state": {"method": "r²SCAN", "program": "our DFT code", "energy_above_hull_meV_per_atom": 0, "magnetic_order_without_4f_moments": "antiferromagnetic"}, "notes_on_the_results": {"notes": ["With 2% less and more volume (steps of 0.02 in ln V), and the shape and atoms relaxed, in the same magnetic order, the pressure changes by +1.74 and −1.59 GPa, which is a bulk modulus of 83.3 GPa. Each 1% of volume changes a by 0.38%, b by 0.22% and c by 0.40%.", "The integral of the spin density's size, which is 0.95 μB per atom, changes by −2.76% when squeezed and by +2.58% when stretched, so d ln m/d ln V is 1.33.", "The remaining notes are on the crystal's structure and ground state.", "In its magnetic order, a distortion shifts atoms by up to 0.04 Å, which is averaged out in the structure that is given."]}, "run_times": {"this_property": ["Our DFT code, r²SCAN relaxation in a fixed cell, 9 runs (16 atoms, 294 k-points, spin-polarised): from 42 s (2 steps) to 87 s (5 steps) on 16 vCPUs (AMD EPYC), summing to 9.8 min."]}}